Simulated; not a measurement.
{"formula": "Na5AmNbP4", "space_group": "Cc", "property": "electric field gradients and quadrupole couplings", "method": {"name": "r²SCAN", "program": "dft", "known_error": "In our tests on 74 crystals, none a known magnet or with a U, 83 quadrupole couplings lay typically 10% from the measured ones, but small ones can be far off, and in four salts with nearly degenerate d orbitals Fe's Mössbauer splittings were mostly 1.6 to 3 times too large."}, "notes": ["The gradients are for atoms at rest. Vzz is the tensor's principal value of largest size. A coupling is the size of eQVzz/h, for the isotope's tabulated quadrupole moment Q (Stone, IAEA, INDC(NDS)-0833, 2021). A site's number counts its element's sites in the structure's order.", "Spin–orbit coupling is left out, which can move the gradients at and beside Am. In our tests it moved some heavy elements' by next to nothing, and Bi's in Bi₂Se₃ by over half.", "The gradients are those of the magnetic state, whose order, uneven filling of the orbitals or slight distortion can give a site a gradient or an asymmetry that the structure's symmetry forbids. Where it makes a site's atoms differ, the largest is given. An NQR line leaves out the hyperfine field of that order, which would split it.", "The remaining notes are on the crystal's structure and ground state.", "Nearly all the compounds of Am from which the hull is built are copies of like elements' compounds, so a missing competing phase is likelier than usual.", "A partly filled 5f shell has several states in r²SCAN, and a calculation can end in one that is up to 0.1 eV per atom above the lowest, with another gap and another ranking of the magnetic orders. In our tests against measurement, r²SCAN bound trivalent americium too weakly, by about 0.8 eV for each Am atom, and tetravalent by 0.4. So it can make americium divalent where it really isn't.", "The ground state's moments on americium are the spins alone, without the orbital moments that spin–orbit coupling brings. In trivalent americium, the usual kind, the orbital moment cancels the spin, so americium may really have no moment.", "With spin–orbit coupling a gap in r²SCAN is usually too narrow, so it needn't be nearer the real one than the gap without.", "r²SCAN can choose the wrong magnetic order, or give one to a crystal that really has none."], "caution": "Some of these results are doubtful; see the notes after them.", "values": {"sites": {"Na1": {"Vzz_1e21_V_per_m2": -0.6, "asymmetry": 0.36, "Vzz_axis": "at 31° to its shortest bond (to P)", "isotope": "23Na", "quadrupole_coupling_size_MHz": 1.52, "highest_NQR_line_MHz": 0.775}, "Na2": {"Vzz_1e21_V_per_m2": 0.87, "asymmetry": 1.0, "isotope": "23Na", "quadrupole_coupling_size_MHz": 2.2, "highest_NQR_line_MHz": 1.27}, "Na3": {"Vzz_1e21_V_per_m2": -0.85, "asymmetry": 0.99, "isotope": "23Na", "quadrupole_coupling_size_MHz": 2.13, "highest_NQR_line_MHz": 1.23}, "Na4": {"Vzz_1e21_V_per_m2": 0.78, "asymmetry": 0.39, "Vzz_axis": "at 90° to its shortest bond (to P)", "isotope": "23Na", "quadrupole_coupling_size_MHz": 1.96, "highest_NQR_line_MHz": 1.0}, "Na5": {"Vzz_1e21_V_per_m2": 0.44, "asymmetry": 0.99, "isotope": "23Na", "quadrupole_coupling_size_MHz": 1.11, "highest_NQR_line_MHz": 0.641}, "Am": {"Vzz_1e21_V_per_m2": null}, "Nb": {"Vzz_1e21_V_per_m2": -3.4, "asymmetry": 0.35, "isotope": "93Nb", "quadrupole_coupling_size_MHz": 26.3, "highest_NQR_line_MHz": 4.34}, "P1": {"Vzz_1e21_V_per_m2": 1.94, "asymmetry": 0.8}, "P2": {"Vzz_1e21_V_per_m2": -3.77, "asymmetry": 0.4}, "P3": {"Vzz_1e21_V_per_m2": -2.64, "asymmetry": 0.52}, "P4": {"Vzz_1e21_V_per_m2": -2.66, "asymmetry": 0.69}}}, "structure": {"cell": {"a": 9.231, "b": 16.073, "c": 7.222, "beta": 91.62}, "sites": [["Na", "4a", 0, 0.0339, 0], ["Na", "4a", 0.0106, 0.361, 0.3354], ["Na", "4a", 0.2266, 0.4307, 0.803], ["Na", "4a", 0.2893, 0.0699, 0.3503], ["Na", "4a", 0.3013, 0.2658, 0.5001], ["Am", "4a", 0.2088, 0.2359, 0.0094], ["Nb", "4a", 0.0064, 0.1651, 0.6097], ["P", "4a", 0.0013, 0.3065, 0.723], ["P", "4a", 0.0108, 0.1717, 0.2781], ["P", "4a", 0.2173, 0.0985, 0.7364], ["P", "4a", 0.287, 0.402, 0.1973]], "relaxed_in": "r²SCAN", "starting_structure": "a guess, made by putting other elements into another crystal's structure, with its cell estimated from like compounds, by learned potentials and a fit to DFT's volumes"}, "ground_state": {"method": "r²SCAN", "program": "dft", "energy_above_hull_meV_per_atom": 22, "magnetic_order": "ferromagnetic", "kind_of_order_is_decided_in_this_method": false}, "notes_on_the_results": {"notes": ["In 10²¹ V/m², Vzz comes out as −23.7 (asymmetry 0.33) at Am. That isn't given as a value, since the f shell may be partly filled, and this calculation can't be relied on for which of its orbitals are filled.", "Where the asymmetry is near 1, Vzz's sign and axis say little.", "The remaining notes are on the crystal's structure and ground state.", "The magnetic order is undecided, since the lowest states are too close to rank with confidence.", "The gap depends on the order: in r²SCAN and on the same k-points, another state, with opposed spins and no net moment, has a gap that is 0.07 eV wider.", "In r²SCAN, a gap as narrow as this crystal's is often half the real one, or less."]}, "run_times": {"this_property": ["r²SCAN single point with electric field gradients (22 atoms, 80 k-points, spin-polarised): 1.7 min on 16 vCPUs (Intel Xeon)."]}}